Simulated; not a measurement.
{"formula": "LaSF", "space_group": "P4/nmm", "property": "refractive index and optical absorption", "method": {"name": "r²SCAN by independent particles, moved to HSE06's gap, without excitons, local fields, phonons or spin–orbit coupling", "program": "dft", "known_error": "In our tests on 54 crystals with direct gaps over 1.2 eV, it missed the refractive index measured below the gap by 3% on average, while Abbe numbers were about a quarter too high, and absorption near the edge was often only half the measured."}, "notes": ["r²SCAN misplaces the f levels of La, so the transitions from or to them are unreliable.", "The onsets share the error of HSE06's gap. In our tests on 150 semiconductors to which it gave 1 to 4 eV, HSE06 missed the measured gap by 0.3 eV on average, and was up to about 1 eV too narrow in ionic ones.", "The remaining notes are on the crystal's structure and ground state.", "The gap in r²SCAN is typically 20 to 30% too narrow, by our tests."], "caution": "The crystal's structure or ground state is in some doubt; see the notes after the results.", "values": {"refractive_index_at_long_wavelengths": 2.28, "electronic_permittivity": 5.18, "refractive_index_at_589_nm": 2.38, "refractive_index_at_589_nm_by_polarisation": {"across c": 2.43, "along c": 2.26}, "birefringence_at_long_wavelengths": 0.132, "birefringence_at_589_nm": 0.165, "abbe_number": null, "onset_of_direct_absorption_at_1_per_μm_eV": 3.35, "onset_above_band_gap_eV": 0.94, "onset_of_direct_absorption_at_10_per_μm_eV": 4.26, "direct_absorption_at_589_nm_per_μm": 0, "efficiency_of_an_ideal_solar_cell_0.5_μm_thick_by_direct_absorption_percent": 3.2}, "measured": ["The measured optical gap is 2.8 eV, at an unstated temperature, taken here to be of the form with space group P4/nmm (quoted by Tomczak et al., arXiv:1301.0630, 2013).", "A measured optical gap includes the effect of vibrations, which usually narrow it, by as much as 1 eV in the widest gaps. The exciton's binding lowers it too, and only some calculations include that. It can lie above a calculated one where the gap is indirect or forbidden, or where it is read from a Tauc plot, which depends on the kind of transition that is assumed.", "Measured: refractive index 2.06 (tetragonal, PbFCl type, least principal value, immersion).", "Measured: refractive index 2.06 (at 589 nm, middle principal value)."], "structure": {"origin_choice": 2, "cell": {"a": 4.054, "c": 6.972}, "sites": [["La", "2c", 0.25, 0.25, 0.2299], ["S", "2c", 0.25, 0.25, 0.6517], ["F", "2a", 0.75, 0.25, 0]], "relaxed_in": "r²SCAN", "starting_structure": "a measured one from the Crystallography Open Database"}, "ground_state": {"method": "r²SCAN", "program": "dft", "energy_above_hull_meV_per_atom": 0, "magnetic_order": "none"}, "notes_on_the_results": {"notes": ["Every transition is moved up by 0.54 eV, which makes the least direct gap 2.41 eV, as in HSE06. That is also its band gap.", "The transition across r²SCAN's least direct gap, at Γ, is forbidden or nearly so: its Kane energy 2|p|²/m is under 0.01 eV. The first transition at that point whose mean Kane energy is 1 eV or more lies 1.28 eV higher.", "Direct absorption that is under 1 per μm, but can still matter in a thick piece, begins at the least direct gap of 2.41 eV.", "Some polarisation reaches 1 per μm at 3.31 eV, and at 4.29 eV all of them do, a spread of 0.98 eV. By axis, it is first reached at 3.31 eV across c and 4.29 eV along c.", "Up to 9 eV, the mean ε₂, smoothed, has peaks of 5.5 at 5.6 eV and 9.9 at 7.2 eV.", "The mean index rises by 0.0847 from 656 to 486 nm, for an Abbe number of 16.2, which doesn't count, since the crystal absorbs at or near those wavelengths.", "Sunlight (AM1.5G) offers 7.4 mA/cm² above the band gap of 2.41 eV, of which a film 500 nm thick on a mirror, with no reflection at its front, absorbs 1.7. With only the radiative loss of a perfect absorber with that gap, a film's efficiency would be 3.2%.", "The remaining notes are on the crystal's structure and ground state.", "Learned potentials relaxed some other structures of this formula and put them higher, and DFT didn't calculate them, so one may still be lower."]}, "run_times": {"this_property": ["HSE06 single point (6 atoms, 72 k-points): 8 s on 16 vCPUs (AMD EPYC).", "r²SCAN single point with independent-particle optics, 2 runs (6 atoms, 150 k-points): 9 s (1 k-point for the optics, 35 empty bands) and 1.8 min (48 empty bands) on 4 vCPUs (Intel Xeon).", "Together these used 10 vCPU-minutes."]}}